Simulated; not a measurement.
{"formula": "Zr4V2In3C3", "space_group": "C2/c", "property": "relaxed structure and formation energy", "method": {"name": "r²SCAN", "program": "dft", "known_error": "On alloys and other crystals with few anions or none in our tests, it missed measured formation enthalpies by 0.05 eV per atom and volumes by 1.5% on average. Its competing phases and elements may have used any of our builds. Put on one zero, their energies agreed within 0.13 meV per atom in nine of ten, but about one magnetic run in fifty ended in another state."}, "notes": ["A learned potential took the relaxation's first steps, and DFT finished it. No distortion of lower symmetry was looked for, except any that an order of spins or orbitals brings, so the crystal may be unstable against one.", "The hull is built from a list of measured and predicted phases of these elements, in the same method. Most of those were relaxed by a learned potential and then loosely by DFT, which in a few left the potential's cell as it was.", "In our tests the cohesive energies of 22 transition metals missed by 0.4 eV per atom on average, and a compound carries its elements' errors in proportion.", "The states at the Fermi level are averaged over about 0.1 eV.", "A label such as Zr1 counts that element's sites, in the structure's order.", "The formation energy is relative to ω-Zr (lower in r²SCAN than its usual form), bcc V, tetragonal In and graphite.", "Our list of phases has no other structure of this formula, so none was compared."], "structure": {"cell": {"a": 9.733, "b": 5.623, "c": 14.87, "beta": 102.71}, "sites": [["Zr", "8f", 0.1132, 0.0785, 0.0869], ["Zr", "8f", 0.218, 0.0855, 0.413], ["V", "8f", 0.062, 0.4147, 0.9305], ["In", "4e", 0, 0.8876, 0.25], ["In", "8f", 0.153, 0.4295, 0.2482], ["C", "4c", 0.25, 0.25, 0], ["C", "8f", 0.0785, 0.2641, 0.5001]], "relaxed_in": "r²SCAN", "before_relaxation": {"source": "a calculated one from the Open Quantum Materials Database", "space_group": "C2/c", "cell": {"a": 9.763, "b": 5.645, "c": 14.941, "beta": 102.68}, "sites": [["Zr", "8f", 0.1131, 0.078, 0.0867], ["Zr", "8f", 0.2182, 0.0851, 0.4132], ["V", "8f", 0.0623, 0.4146, 0.9307], ["In", "4e", 0, 0.886, 0.25], ["In", "8f", 0.1537, 0.4261, 0.2483], ["C", "4c", 0.25, 0.25, 0], ["C", "8f", 0.0783, 0.2646, 0.5]]}}, "values": {"formation_energy_eV_per_atom": -0.654, "energy_above_hull_meV_per_atom": 51, "cohesive_energy_eV_per_atom": 5.83, "band_gap_eV": 0.0, "states_at_fermi_level_per_eV_per_atom": 0.42, "unenhanced_sommerfeld_coefficient_mJ_per_K2_per_mol_of_atoms": 0.98, "density_g_per_cm3": 7.09, "volume_Å3_per_atom": 16.54, "magnetic_order": "none", "dimensions_of_bonding": 3, "is_polar": false, "nearest_neighbours_Å": {"V–C": 2.07, "Zr–C": 2.27, "In–In": 2.98}, "neighbours": {"Zr1 and Zr2": "3 C at 2.27 to 2.30 Å, 4 V at 2.95 to 3.30 Å, 3 In at 3.06 to 3.08 Å and 5 Zr at 3.12 to 3.29 Å", "V": "3 C (2 at 2.07 and 1 at 2.11 Å), 1 V at 2.78 Å, 8 Zr at 2.95 to 3.30 Å and 3 In (2 at 3.12 and 1 at 3.15 Å)", "In1 and In2": "6 In (2 at 2.98 to 2.99 and 4 at 3.38 to 3.39 Å), 4 Zr at 3.06 to 3.08 Å and 2 V at 3.12 to 3.15 Å [anticuboctahedron]", "C1": "2 V at 2.11 Å and 4 Zr at 2.27 Å [CV₂Zr₄ octahedron, angles 85 to 95°]", "C2": "2 V at 2.07 Å and 4 Zr (2 at 2.28 and 2 at 2.30 Å) [CV₂Zr₄ octahedron, angles 85 to 99°]"}, "lowest_mixture_of_other_formulas": [{"formula": "Zr2InC", "space_group": "P6_3/mmc", "share_of_atoms": 0.333, "formation_energy_eV_per_atom": -0.832, "structure_is_from": "the Materials Project"}, {"formula": "V2C", "space_group": "Pnma", "share_of_atoms": 0.25, "formation_energy_eV_per_atom": -0.572, "structure_is_by_analogy": true}, {"formula": "Zr3InC2", "space_group": "P6_3/mmc", "share_of_atoms": 0.25, "formation_energy_eV_per_atom": -0.916, "structure_is_from": "Alexandria"}, {"formula": "ZrIn3", "space_group": "I4/mmm", "share_of_atoms": 0.167, "formation_energy_eV_per_atom": -0.335, "structure_is_from": "the Materials Project"}], "energy_above_that_mixture_meV_per_atom": 51}, "notes_on_the_results": {"notes": ["Through its 3 C, each Zr shares edges with 2 Zr and 1 V, and corners with 5 Zr (Zr–C–Zr 89 to 180°) and 4 V. Through its 3 C, V shares edges with 2 Zr and 1 V, and corners with 8 Zr and 1 V (V–C–V 180°). That count leaves out In.", "The V₂C in the mixture lies 9 meV per atom below a measured form, which is in space group Pbcn (COD 1533881).", "No lower state came from starting with parallel or opposed spins. The first, coarse run had moments, which died in the relaxation."]}, "run_times": {"relaxation_and_ground_state": ["The learned potential PET-OMat, first guess at the structure, which DFT may not use (24 atoms): 14 s on 4 vCPUs (AMD EPYC).", "r²SCAN single point (24 atoms, 24 k-points, spin-polarised): 56 s on 4 vCPUs (Intel Xeon).", "r²SCAN single point, 10 runs: from 16 s (24 atoms, 120 k-points, light settings) to 2.7 min (24 atoms, 120 k-points, spin-polarised, light settings) on 16 vCPUs (Intel Xeon), summing to 11 min.", "r²SCAN relaxation, 2 runs (24 atoms, 98 k-points, spin-polarised, 5 steps): 64 to 92 s each on 16 vCPUs.", "r²SCAN single point with band energies (24 atoms, 120 k-points, bands at 164 k-points): 52 s on 16 vCPUs (Intel Xeon).", "Together these used 4.0 vCPU-hours."]}}